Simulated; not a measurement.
{"formula": "Cu3In", "space_group": "Pmmn", "property": "orbital make-up of the electronic states", "method": {"name": "r²SCAN, with Löwdin's projections of the states", "program": "our DFT code", "known_error": "In our tests on 61 crystals, our DFT code and VASP agreed within 0.05 eV on a centre and 1 point on a share nine times in ten, but another choice of orbitals often changes a share by 10 to 60% of itself, and typically moves a centre by 0.1 eV, or by 0.3 for an early metal's d and 0.7 for a metal's p."}, "notes": ["Our DFT code projects the states on free atoms' orbitals, made orthogonal by Löwdin's method, and our own script averages over energy, so counts and shares are approximate.", "A shell's centre is the mean energy of the middle 80% of its filled states, over all its element's atoms, and its marks are the means around their 10% and 90% points. Its count includes its share of the bonds, so a formally empty shell has one too.", "Energies are from the Fermi level, and states are counted down to −12 eV, or −17 for In 5s and In 5p. A shell may have gaps between its marks, so its centre is a mean and needn't be a level. Weight in a distant band can pull a mark far out, and the centre too.", "Densities of states are of both spins, and are converged to about 5%, except beside narrow peaks and in dips. Those at the Fermi level are averaged over about 0.1 eV, so beside a steep edge they take in its tail.", "The rest of the states lies in shells that aren't named, such as most elements' outer s, or in no orbital, as between the atoms. Most metals' empty p shells aren't projected on, so their neighbours' counts and shares take in part of that weight.", "These states are calculated without spin–orbit coupling, which would split In 5p."], "values": {"filled_shells": {"Cu 3d": {"electrons_per_atom": 9.8, "centre_eV": -3.2, "lower_mark_eV": -4.4, "upper_mark_eV": -2.2}, "In 5s": {"electrons_per_atom": 1.3, "centre_eV": -6.36, "lower_mark_eV": -9.2, "upper_mark_eV": -1.3}, "In 5p": {"electrons_per_atom": 2.8, "centre_eV": -3.68, "lower_mark_eV": -7.3, "upper_mark_eV": -0.6}}, "states_at_the_fermi_level_per_eV_per_atom": 0.3, "mean_states_per_eV_per_atom_in_ranges_from_the_fermi_level": {"−1.5 to 0 eV": 0.35, "−0.3 to 0 eV": 0.33, "0 to 0.3 eV": 0.29, "0 to 1.5 eV": 0.24}, "shares_at_the_fermi_level_percent": {"In 5p": 40, "Cu 3d": 25, "In 5s": 8, "the rest": 27}, "states_at_the_fermi_level_per_eV_per_atom_of_its_element": {"Cu 3d": 0.1, "In 5s": 0.096, "In 5p": 0.48}}, "structure": {"origin_choice": 2, "cell": {"a": 4.295, "b": 5.354, "c": 4.818}, "sites": [["Cu", "2a", 0.25, 0.25, 0.2066], ["Cu", "4e", 0.25, 0.5047, 0.6502], ["In", "2b", 0.25, 0.75, 0.147]], "relaxed_in": "r²SCAN", "starting_structure": "a calculated one from the Alexandria database"}, "ground_state": {"method": "r²SCAN", "program": "our DFT code", "energy_above_hull_meV_per_atom": 24, "magnetic_order": "none"}, "notes_on_the_results": {"notes": ["Within 1.5 eV of the Fermi level the density of states, per eV and atom and averaged over about 0.1 eV, is highest (0.41) at the lower end of that range. Within 1.5 eV of the Fermi level it is lowest (0.19) at the upper end of that range."]}, "run_times": {"this_property": ["Our DFT code, r²SCAN single point with density of states (8 atoms, 448 k-points, 2,520-point k-mesh for the density of states): 25 s on 16 vCPUs (AMD EPYC)."]}}